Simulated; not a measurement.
{"material": "amorphous Zr₆₇Hf₂₅Ta₈ oxide", "nominal_atomic_percent": {"Hf": 8.22, "O": 67.11, "Ta": 2.63, "Zr": 22.04}, "how_its_cells_were_made": "The learned potential PET-MAD-S 1.6 cooled 6 melts of about 99 atoms (starting temperature 3900 to 4300 K) at 85 to 270 K/ps, with its pressure corrected to DFT's, to 45% of their starting temperature, and then to 300 K in a few ps. VASP, in r²SCAN+rVV10 without spin, then relaxed each glass's atoms and volume at 0 K. Springs kept the hot anions from pairing. So fast a quench leaves more disorder than a real glass has, and the composition may really crystallise or unmix.", "cell": "Number 1 of 6. One cell's values scatter about the glass's.", "atoms_in_the_cell": {"Hf": 8, "O": 65, "Ta": 2, "Zr": 22}, "structure": {"method": "A learned potential's quench, last relaxed in r²SCAN+rVV10 by our DFT code.", "cubic_cell_side_angstrom": 10.634, "positions_angstrom": {"Hf": [[5.64, 8.72, 2.92], [1.48, 8.67, 1.59], [4.58, 1.98, 3.54], [9.13, 7.56, 2.21], [10.36, 5.09, 7.61], [4.5, 3.91, 0.57], [2.24, 7.25, 7.31], [7.05, 2.61, 9.51]], "O": [[3.28, 5.52, 4.3], [1.72, 2.69, 10.62], [9.04, 1.12, 8.31], [1.03, 6.41, 8.83], [8.81, 9.59, 10.24], [6.65, 4.07, 0.12], [10.17, 9.31, 2.02], [0.85, 3.69, 8.56], [2.01, 10.36, 2.74], [3.29, 9.16, 6.93], [5.16, 8.93, 0.77], [0.6, 7.25, 2.86], [4.35, 3.23, 5.19], [6.51, 7.42, 6.39], [0.71, 4.55, 3.96], [8.6, 3.86, 8.93], [9.19, 9.93, 5.65], [3.33, 8.27, 2.66], [0.73, 2.53, 5.77], [10.08, 6.95, 6.47], [9.14, 6.25, 8.71], [6.46, 0.19, 6.88], [8.96, 6.95, 4.17], [1.19, 1.16, 8.43], [3.3, 8.0, 9.14], [4.51, 8.3, 4.84], [2.74, 4.46, 1.55], [5.39, 3.7, 2.57], [0.84, 8.95, 7.83], [8.06, 0.72, 2.88], [2.95, 0.07, 0.07], [2.58, 2.37, 3.63], [6.4, 2.89, 7.51], [1.26, 10.56, 5.53], [2.08, 6.8, 0.85], [3.23, 4.4, 9.57], [10.23, 4.35, 0.17], [6.52, 0.65, 10.07], [5.87, 8.94, 8.61], [3.94, 1.99, 1.54], [1.8, 7.8, 5.31], [9.67, 6.98, 0.31], [7.46, 8.57, 2.14], [8.22, 3.65, 3.75], [1.01, 9.01, 10.31], [9.3, 4.4, 6.07], [4.18, 0.43, 5.19], [3.11, 3.11, 7.17], [0.22, 0.85, 0.43], [8.55, 1.99, 0.18], [6.8, 9.2, 4.66], [1.43, 5.39, 6.37], [8.94, 1.83, 5.57], [3.73, 0.85, 8.18], [5.23, 0.13, 2.65], [10.61, 1.84, 2.69], [5.55, 6.6, 3.19], [4.7, 2.41, 9.81], [6.35, 1.97, 4.9], [6.91, 6.56, 9.9], [4.0, 6.38, 7.03], [6.51, 5.0, 5.09], [4.73, 5.98, 0.74], [8.62, 8.68, 7.86], [8.14, 5.71, 1.69]], "Ta": [[8.37, 5.46, 10.32], [2.75, 2.51, 8.9]], "Zr": [[1.49, 5.07, 10.52], [8.42, 8.03, 5.9], [2.35, 9.89, 8.84], [1.77, 1.51, 1.79], [2.68, 9.55, 4.67], [7.66, 0.38, 4.72], [4.83, 0.37, 0.56], [9.11, 0.25, 1.25], [5.11, 7.55, 9.97], [10.1, 3.01, 4.15], [7.56, 3.47, 5.89], [4.96, 6.3, 5.33], [6.88, 4.92, 3.0], [10.3, 2.36, 9.79], [2.37, 3.77, 5.24], [5.33, 9.14, 6.6], [0.4, 6.44, 4.7], [10.55, 0.78, 6.61], [4.82, 1.79, 6.63], [7.64, 10.18, 8.7], [10.12, 8.1, 9.21], [3.43, 6.23, 2.35]]}}, "density": {"method": "The volume that VASP's r²SCAN+rVV10 gave after the learned potential's quench.", "known_error": "It was 4% from the measured density (root mean square) in 45 oxide glasses and dense films.", "g_per_cm3": 6.68}, "thermal_conductivity": {"method": "Calculated by the harmonic theory of Allen and Feldman, in r²SCAN+rVV10 without spin, by our plane-wave PAW DFT code. That relaxed the cell's atoms again at its volume, to 0.003 eV/Å, and found its force constants by perturbation theory, at 500 eV and Γ. They were interpolated to 4×4×4 wavevectors, with the long-ranged forces of the Born charges. A mode's diffusivity sums its couplings to the others by the heat flux, and we gave that sum's delta function a Gaussian's standard deviation of 1.2 meV, which is four spacings of the lower half of the modes. The modes have Bose–Einstein statistics, and the structure is frozen at every temperature. Anharmonicity, the long free paths of sound waves, any electrons' heat and a film's interfaces are left out.", "known_error": "It usually reads low, and it failed its check on films. For about 55 bulk oxide glasses at room temperature, it gave a median 0.8 of the measured value, and 0.65 to 1.1 for eight in ten. About a quarter of those were measured as diffusivities, which we multiplied by our own heat capacities. For 19 oxide and nitride films the median was 0.8 too, but that range was 0.5 to 1.6, and it predicted the changes between one laboratory's films no better than assuming none. In–Zn and In–Ga–Zn oxides read 0.45 to 0.75, and no oxide of Hf or Zr could be checked. Other temperatures are nearly unchecked, and the cold values can be much lower still, as Si₃N₄'s was at 100 K.", "at_300_k_w_per_m_k": 0.975, "along_x_y_and_z_at_300_k_w_per_m_k": [1.02, 0.964, 0.939], "by_temperature_w_per_m_k": {"100 K": 0.455, "150 K": 0.652, "200 K": 0.798, "250 K": 0.901, "300 K": 0.975, "400 K": 1.07, "500 K": 1.12, "600 K": 1.15}}, "dielectric_response": {"method": "Perturbation theory in r²SCAN+rVV10 by our DFT code, on a shifted 2×2×2 mesh, with the ions' part from the harmonic modes at Γ. One soft mode can dominate that part in a cell.", "known_error": "These weren't themselves checked against measurements. In 356 oxide cells both constants were a median 2% above those of a method in VASP, whose static constant erred by about 25% against measured oxides. That one was 1.6 to 1.8 times too high for five of nine films with much La or Zr, and only 0.4 to 0.6 of the four highest measured constants, those of Nb₂O₅, SrTa₂O₆, LaLuO₃ and a bismuth borate.", "electronic_dielectric_constant": 4.67, "static_dielectric_constant": 25.3, "mean_born_charges_e": {"Hf": 5.08, "O": -2.57, "Ta": 6.08, "Zr": 5.19}}, "notes_on_the_results": {"remarks": ["1 of the 6 melts showed Bragg peaks at first, and ended amorphous only when cooled again, faster."]}, "run_times": ["r²SCAN+rVV10 relaxation, perturbation theory with a field and Allen–Feldman sums in our DFT code (97 atoms): 558 s on 16 vCPUs (AMD EPYC)."]}